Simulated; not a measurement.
{"formula": "Ba2CoMoO6", "space_group": "Fm-3m", "property": "surface energy and band edges", "of": {"face": "(1 0 0)", "termination": "half a plane of Ba, with O at 0.10 Å beneath it as cut"}, "method": {"name": "r²SCAN+U (U = 2.3 eV on Co and 2.7 eV on Mo) on a slab", "program": "dft", "known_error": "Magnets with a gap are untested, and on ten faces of other crystals ionisation energies were on average 0.8 eV too low in r²SCAN and 0.4 eV off in HSE06, and up to 1.7 and 1.1 too low. No slab in those tests had a U."}, "notes": ["The slab was started in the crystal's magnetic order, and no other was tried at the face.", "The moments are sizes, for each element's outermost atoms, however deep those lie. Each is within a sphere whose radius is about 0.4 of its atom's shortest bond, so a change in that bond at the face changes the value by that alone.", "The cut leaves half of one plane on each side, and a face that ends in a whole plane can have very different values.", "The cut breaks 36.5 Ba–O (2.87 to 2.88 Å) and 6.1 Co–O (2.13 Å) bonds per nm², for the two new faces together.", "The slab is bare and stoichiometric. A learned potential (PET-OMat) chose its cut and starting positions, from which r²SCAN+U relaxed it, with its middle held. A reconstruction may have been missed.", "The remaining notes are on the crystal's structure and ground state.", "In our tests on oxides, the gap in r²SCAN with a U missed measured ones by 0.5 eV on average, and was about as often too wide as too narrow.", "r²SCAN+U can choose the wrong magnetic order, or give one to a crystal that really has none."], "caution": "Some of these results are doubtful; see the notes after them.", "values": {"surface_energy_J_per_m2": 1.18, "ionisation_energy_eV": 3.41, "electron_affinity_eV": 1.22, "gap_at_face_eV": 2.19, "tensile_surface_stress_averaged_over_directions_N_per_m": 2.2, "outer_atoms_move_out_from_slab_middle_A": {"Ba": -0.25}, "moment_within_spheres_of_topmost_atoms_μB": {"Co": 2.53}, "their_moment_within_spheres_in_the_crystal_μB": {"Co": 2.64}}, "structure": {"cell": {"a": 8.104}, "sites": [["Ba", "8c", 0.25, 0.25, 0.25], ["Co", "4a", 0, 0, 0], ["Mo", "4b", 0.5, 0.5, 0.5], ["O", "24e", 0.2623, 0, 0]], "relaxed_in": "r²SCAN+U (U = 2.3 eV on Co and 2.7 eV on Mo)", "starting_structure": "a measured one from the Crystallography Open Database", "slab": {"atoms": 100, "thickness_A": 20.3, "surface_cell": {"a": 5.73, "b": 11.45, "gamma": 90.0}}}, "ground_state": {"method": "r²SCAN+U", "program": "dft", "energy_above_hull_meV_per_atom": 0, "magnetic_order": "antiferromagnetic"}, "notes_on_the_results": {"notes": ["A calculation of the band edges in HSE06 failed.", "In the slab's middle, the orbitals that have a U started from the crystal's own filling. Near its faces they went on from a thinner slab's, which had started from that too. The free atoms were slightly shaken. Some or all of the outer Co ions ended in another filling than the crystal's. The outer ions' other fillings weren't searched, and one may lie lower.", "Another cut of this face gives 1.14 J/m², as the mean of its two sides."]}, "run_times": {"this_property": ["The learned potential PET-OMat, first guess at the structure, which DFT may not use (20 atoms): 8 s on 4 vCPUs (Intel Xeon).", "The learned potential PET-OMat, screening and relaxations of candidate slabs, 4 runs: from 81 s (at most 96 atoms, 1 face) to 4.0 min (at most 200 atoms, 2 faces) on 16 vCPUs, summing to 9.9 min.", "r²SCAN+U relaxation in a fixed cell, 11 runs (spin-polarised): from 59 s (20 atoms, 48 k-points, 6 steps) to 15 min (120 atoms, 6 k-points, cell with vacuum, 8 steps) on 16 vCPUs (AMD EPYC), summing to 69 min.", "r²SCAN+U single point, 14 runs (spin-polarised): from 16 s (20 atoms, 81 k-points) to 6.7 min (120 atoms, 9 k-points, cell with vacuum) on 16 vCPUs (AMD EPYC), summing to 37 min.", "r²SCAN+U single point (20 atoms, 48 k-points, spin-polarised): 39 s on 4 vCPUs (AMD EPYC).", "r²SCAN+U single point with band energies, 4 runs (spin-polarised, cell with vacuum): from 8.1 min (100 atoms, 8 k-points, bands at 22 k-points) to 19 min (120 atoms, 12 k-points, bands at 22 k-points) on 16 vCPUs (AMD EPYC), summing to 46 min.", "r²SCAN+U single point with band energies (20 atoms, 30 k-points, bands at 1 k-point, spin-polarised): 24 s on 4 vCPUs (AMD EPYC).", "HSE06 single point with band energies (20 atoms, 30 k-points, bands at 3 k-points, spin-polarised): 93 s on 16 vCPUs (AMD EPYC).", "HSE06 single point (80 atoms, 4 k-points, spin-polarised, cell with vacuum): 4.3 h on 32 vCPUs (AMD EPYC).", "HSE06 single point, with its SCF unconverged, 4 runs (60 atoms, 6 k-points, spin-polarised, cell with vacuum): 12 to 43 min each on 16 vCPUs (AMD EPYC), summing to 97 min.", "Together these used 206 vCPU-hours.", "These runs were for 4 cuts of its faces together."]}}